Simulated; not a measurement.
{"formula": "Cu6NbVTe8", "space_group": "P-42m", "property": "point defect", "of": {"defect": "Nb on V's site"}, "method": {"name": "r²SCAN+rVV10 supercell at one k-point, searched from several starting structures in PBEsol, corrected for its size, and set against HSE06's band edges", "program": "VASP 6.6.1, with our DFT code for the band edges and the permittivity, and pydefect 0.10.1 for the correction"}, "notes": ["Charges from +2 to −2 were calculated, in a supercell of 64 atoms whose images lie 11.8 Å apart. There, at one mean-value k-point, away from Γ, VASP relaxed 15 defect structures with PBEsol, and then, with r²SCAN+rVV10, the best at each charge that the defect held. A relaxation stops, often at its first step in the second functional, once it is predicted to gain under 4 meV more in the first or 8 meV in the second, and that gain is counted. One that runs out of steps may have up to 50 meV left. The size correction (after Kumagai and Oba) uses a static permittivity of 10.5 to 10.6 by axis.", "Where Nb has a partly filled d or f shell, its levels are less sure, since r²SCAN misplaces such a shell.", "An electron that might trap itself beside it wasn't sought. Only the nearest neighbours are listed, so longer bonds may be left out.", "The remaining notes are on the crystal's structure and ground state.", "r²SCAN+rVV10 puts Cu's and Ag's filled d levels too high, so such a compound's gap is typically 0.6 to 1.1 eV too narrow, and can close."], "structure": {"cell": {"a": 5.877, "c": 11.739}, "sites": [["Cu", "2e", 0.5, 0, 0], ["Cu", "2f", 0.5, 0, 0.5], ["Cu", "2g", 0, 0, 0.2506], ["Nb", "1a", 0, 0, 0], ["V", "1c", 0, 0, 0.5], ["Te", "4n", 0.252, 0.252, 0.3745], ["Te", "4n", 0.2606, 0.2606, 0.8691]], "relaxed_in": "r²SCAN+rVV10", "starting_structure": "a guess, made by putting other elements into another crystal's structure, and relaxing or resizing it with learned potentials"}, "values": {"host_band_gap_eV": 1.35, "stable_charges": [0], "transition_levels": [], "formation_energy_with_fermi_level_at_valence_band_top_eV": {"0": 0.01}, "formation_energy_with_fermi_level_in_mid_gap_eV": 0.01, "growth_for_these_energies": {"favours_the_defect": "most", "chemical_potentials_from_elements_at_0_K_eV": {"Nb": -1.48, "V": -1.06}, "in_equilibrium_with": ["solid Cu₃NbTe₄ from the Materials Project"]}}, "ground_state": {"method": "r²SCAN+rVV10", "program": "our DFT code", "energy_above_hull_meV_per_atom": 0, "magnetic_order": "none"}, "notes_on_the_results": {"notes": ["Aligned by the mean electrostatic potential, HSE06's valence-band top lies 0.33 eV below r²SCAN+rVV10's, and its conduction-band bottom 0.23 eV above r²SCAN+rVV10's, whose gap is 0.79 eV with the supercell's settings. These values leave out spin–orbit coupling, which narrows the ground state's gap by 0.08 eV. Unless it is said below, a deep level stays put while those edges move, so its depth changes by that edge's shift.", "The defect is neutral at every Fermi level, with no level in the gap.", "At a charge of 0, it has 4 Te at 2.66 Å and 6 Cu at 2.94 Å, where V had 4 Te at 2.56 Å and 6 Cu at 2.94 Å."], "on_the_method": {"known_error": "This sort of defect wasn't checked systematically, but donors' levels deeper than 0.1 eV were 0.4 eV from measured ones on average, and anion vacancies' 0.6 eV; formation energies were 0.5 eV off for Schottky and Frenkel pairs, nearly all in halides, and a like calculation of neutral oxygen vacancies was 0.8 eV off."}}, "run_times": {"this_property": ["Our DFT code, r²SCAN single point, 2 runs (16 atoms): 22 s (32 k-points) and 39 s (100 k-points) on 4 vCPUs (AMD EPYC).", "Our DFT code, r²SCAN single point with band energies (16 atoms, 64 k-points, bands at 59 k-points): 23 s on 16 vCPUs (AMD EPYC).", "Our DFT code, r²SCAN single point with band energies, 2 runs (16 atoms): 32 s (64 k-points, bands at 13 k-points) and 33 s (75 k-points, bands at 4 k-points) on 4 vCPUs (AMD EPYC).", "Our DFT code, HSE06 single point with band energies (16 atoms, 75 k-points, bands at 5 k-points): 3.9 min on 32 vCPUs (AMD EPYC).", "Our DFT code, r²SCAN DFPT Γ-point phonons, permittivity and Born charges with their ground state (16 atoms, 64 k-points, further k-points of its own for the field's response): 2.1 min on 16 vCPUs (AMD EPYC).", "pydefect, finite-size charge corrections, 13 runs: 2 s each on 4 vCPUs (Intel Xeon), summing to 26 s.", "Its runs, timed or not, include those on the perfect crystal, and any on an element, but not those behind its hull of competing phases."]}}